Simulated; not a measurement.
{"formula": "Zr3Br2Cl4", "space_group": "P3m1", "property": "effective masses", "method": {"name": "r²SCAN+rVV10 without spin–orbit coupling or phonons, as the bare bands' conductivity masses, averaged over each edge's carriers at 300 K", "program": "The DFT code and BoltzTraP2 26.3.1", "known_error": "In our tests against HSE06 with spin–orbit coupling, r²SCAN's mean masses were 8% off for the electrons of 12 semiconductors and 13% off for the holes of nine, which were mostly too light."}, "notes": ["A carrier's mass is the harmonic mean over directions.", "The distance to the next band is the least at one k-point, among the states within 0.1 eV of the edge.", "Values are capped at 50 mₑ. A heavier mass is only rough, and the interpolation's noise can make it far too light.", "Coordinates of k are in the reciprocal axes of the conventional cell."], "caution": "The crystal's structure or ground state is in some doubt; see the notes after the results.", "values": {"electron_mass_mₑ": 0.82, "electron_masses_by_direction_mₑ": {"in the ab plane": 0.77, "along c": 0.94}, "electron_density_of_states_mass_mₑ": 2.5, "effective_density_of_conduction_states_at_300_K_per_cm3": 1e+20, "conduction_bottom_at": "near k = (0.13, 0.13, 0)", "distance_to_the_next_conduction_band_eV": 0.03, "hole_mass_mₑ": 0.68, "hole_masses_by_direction_mₑ": {"in the ab plane": 0.45, "along c": "over 50"}, "hole_density_of_states_mass_mₑ": 1.5, "effective_density_of_valence_states_at_300_K_per_cm3": 4.6e+19, "valence_top_at": "H", "distance_to_the_next_valence_band_eV": 0.37}, "structure": {"cell": {"a": 3.438, "c": 20.348}, "sites": [["Zr", "1a", 0, 0, 0], ["Zr", "1a", 0, 0, 0.3539], ["Zr", "1b", "1/3", "2/3", 0.67], ["Br", "1b", "1/3", "2/3", 0.0919], ["Br", "1b", "1/3", "2/3", 0.9081], ["Cl", "1a", 0, 0, 0.5868], ["Cl", "1a", 0, 0, 0.7532], ["Cl", "1b", "1/3", "2/3", 0.2707], ["Cl", "1b", "1/3", "2/3", 0.4372]], "relaxed_in": "r²SCAN+rVV10", "starting_structure": "a calculated one from the Alexandria database"}, "ground_state": {"method": "r²SCAN+rVV10", "program": "dft", "energy_above_hull_meV_per_atom": 16, "magnetic_order": "none"}, "notes_on_the_results": {"notes": ["Holes, whose edge lies at H: 0.45 mₑ in the ab plane and 24000 along c, with a harmonic mean of 0.68. Their density-of-states mass, with all bands and valleys, is 1.51 mₑ. At the edge's own wavevector, the next band lies 0.39 eV lower. Among the states within 0.1 eV of the edge, that vertical distance falls to about 0.37 eV.", "The remaining notes are on the crystal's structure and ground state.", "The crystal's relaxation moved far from the starting structure.", "At its size, the gap in r²SCAN+rVV10 is typically 20 to 40% too narrow, by our tests, and can be under half the real one."]}, "run_times": {"this_property": ["r²SCAN+rVV10 single point with band energies (9 atoms, 144 k-points, bands at 38 k-points): 8 s on 4 vCPUs (AMD EPYC).", "r²SCAN+rVV10 single point with band energies, 5 runs (9 atoms, 144 k-points): from 4 s (bands at 99 k-points) to 21 s (bands at 320 k-points) on 16 vCPUs, summing to 54 s.", "BoltzTraP2, band interpolation and Boltzmann transport (9 atoms, 8 bands, 530 irreducible k-points): 24 s on 4 vCPUs (Intel Xeon).", "Together these used 17 vCPU-minutes."]}}